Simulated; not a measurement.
{"material": "CoAl(110) on NaCl(001) (rock salt structure)", "family": "metal films on oxides and halides", "design": {"metal": "CoAl(110)", "substrate": "NaCl(001)"}, "interface": "CoAl(110) on NaCl(001) (rock salt structure)", "metal_structure": "caesium chloride", "model": "A clean film on a clean face, at 0 K. It is strained to a common cell with at least six of its atoms to a layer, and never to a smaller one or a multiple of that, even where the two lattices match, so it usually meets the face at many different sites. The work of adhesion is the work to part them, or twice the metal's surface energy if that is less. The contact angle follows from it by the Young–Dupré equation.", "method": "r²SCAN+rVV10 with PAW at 450 eV, in the DFT code. The learned potential PET-MAD searched for the face's reconstruction and the film's placing, and DFT relaxed the lowest that it found, with the ceramic's lower half held and the film's outer layers rigid. There is no dipole correction. Each material's crystal and surface energy, and an insulator's band edges, were calculated once beforehand, and aren't among this design's timed runs.", "check_against_measurements": {"summary": "The work of adhesion was compared with published wetting, mostly read at second hand (Harding 1970, Ogino 1973, Li 1992, Gladkikh 2015, and others). Nearly all is of liquid drops, whose works were divided by 0.78, the median ratio of the liquids' measured tensions to the calculated surface energies. On 46 pairs, changes were 0.73 J/m² off, against 0.84 for predicting none, but changes of substrate alone were no better than predicting none, and Fe, Co and Ni on silica came out about 1 J/m² too low. So the least change is supported only for a change of metal. A single contact angle, fitted to all pairs, does better, at 0.60. Pairs that reacted in the laboratory were left out, though some are allowed here, such as Ti on MgO. The angle was not scored, and the height and the barrier are unchecked. Three pairs that were found later, on Y₂O₃ and BaTiO₃, were missed by 0.4 to 0.6 J/m², and leave those figures nearly as they are. Only 16 of the listed crystals were compared, so the rest are unchecked, as are films of Sb, Bi and compounds.", "properties": {"work of adhesion": {"bar": "missed, with an error in a change of 0.73 J/m² where at most 0.45 was allowed, and 73% of signs right where 80% were needed", "least_change_taken_as_resolved": "0.8 J/m²"}}, "failed": {"a work of adhesion's change between two substrates": "an error in a change of 0.68 J/m², against a bar of 0.45 and 0.60 for predicting no change"}}, "warnings": ["The film is perfectly ordered, and none of its elements is let gather at a face. Its contact angle is only formal."], "caution": "Some of these results are doubtful; see the notes after them.", "work_of_adhesion_J_per_m2": 0.33, "work_to_part_J_per_m2": 0.33, "work_to_part_before_sides_relax_J_per_m2": 0.45, "work_to_part_by_PET_MAD_J_per_m2": 0.07, "given_back_as_sides_relax_J_per_m2": {"film": 0.05, "ceramic": 0.07}, "contact_angle_degrees": 151, "metal_surface_energy_J_per_m2": 2.67, "ceramic_surface_energy_mean_of_both_faces_J_per_m2": 0.27, "first_layer_above_highest_ceramic_atom_angstrom": 2.62, "first_layer_to_nearest_ceramic_atom": {"Al–Na": {"least_angstrom": 3.49, "mean_angstrom": 3.51, "film_atoms": 4, "film_atoms_near_the_least": 4, "near_means_within_angstrom": 0.35}, "Al–Cl": {"least_angstrom": 3.58, "mean_angstrom": 3.59, "film_atoms": 4, "film_atoms_near_the_least": 4, "near_means_within_angstrom": 0.35}, "Co–Na": {"least_angstrom": 3.16, "mean_angstrom": 3.54, "film_atoms": 4, "film_atoms_near_the_least": 3, "near_means_within_angstrom": 0.35}, "Co–Cl": {"least_angstrom": 2.53, "mean_angstrom": 3.44, "film_atoms": 4, "film_atoms_near_the_least": 1, "near_means_within_angstrom": 0.35}}, "in_the_top_angstrom_of_a_cell_of_the_bare_face": "1 Cl and 1 Na", "area_angstrom2": 46.5, "film_principal_strains": [0.0478, -0.0121], "angle_as_laid_between_film_shortest_in_plane_bond_and_face_shortest_repeat_degrees": 11.3, "k_mesh": [5, 3, 1], "electron_barrier_with_HSE06_edges_eV": 2.97, "ceramic_HSE06_gap_on_its_mesh_eV": 6.65, "barrier_range_over_the_middle_atoms_eV": 0.44, "barrier_definition": "The bulk's HSE06 conduction edge, lined up on the electrostatic potential at the slab's middle atoms, less the slab's r²SCAN+rVV10 Fermi level. The range is the span of those atoms' line-ups. That span is between single sites of a thin, relaxed slab, and isn't the mean's error. In 173 test designs the innermost atoms alone moved the mean by at most about 0.25 eV.", "bulk_HSE06_and_r2SCAN_edges_seconds_on_16_CPUs": 3, "crystals": ["CoAl is indexed in Pm-3m, with a = 2.818 Å, as DFT relaxed it. It started from the Materials Project's entry mp-284, which PET-MAD relaxed first."], "structure_relaxed_by_PET_MAD": {"cell_angstrom": [[3.937, 3.937, 0.0], [-7.873, 3.937, 0.0], [0.0, 0.0, 25.757]], "elements": ["Na", "Na", "Na", "Cl", "Cl", "Cl", "Na", "Na", "Na", "Cl", "Cl", "Cl", "Na", "Na", "Na", "Cl", "Cl", "Cl", "Al", "Al", "Al", "Al", "Co", "Co", "Co", "Co", "Al", "Al", "Al", "Al", "Co", "Co", "Co", "Co", "Al", "Al", "Al", "Al", "Co", "Co", "Co", "Co", "Al", "Al", "Al", "Al", "Co", "Co", "Co", "Co"], "positions_angstrom": [[-1.966, 5.905, 5.595], [-5.903, 5.905, 5.595], [-1.966, 1.969, 5.595], [-3.935, 3.937, 5.5], [-7.872, 3.937, 5.5], [0.001, 3.937, 5.5], [-3.937, 3.937, 8.342], [0.0, 0.0, 8.342], [-0.0, 3.937, 8.342], [-1.968, 5.905, 8.342], [1.968, 1.968, 8.342], [-1.968, 1.968, 8.342], [-1.935, 5.848, 11.16], [-5.921, 5.894, 11.304], [-2.032, 2.007, 11.157], [-3.965, 3.944, 11.056], [-7.884, 3.941, 11.715], [0.002, 3.913, 11.053], [1.481, 4.467, 14.268], [-1.445, 7.431, 14.264], [3.472, 6.452, 14.262], [0.507, 9.378, 14.269], [3.955, 3.974, 14.196], [1.027, 6.91, 14.36], [5.927, 5.948, 14.396], [-0.982, 4.982, 14.362], [2.977, 3.008, 16.26], [0.015, 5.951, 16.278], [4.926, 4.957, 16.257], [1.984, 7.919, 16.278], [2.487, 5.447, 16.299], [-0.478, 8.411, 16.314], [4.445, 7.425, 16.313], [-2.458, 6.455, 16.3], [1.491, 4.474, 18.264], [-1.462, 7.426, 18.264], [3.459, 6.442, 18.264], [0.507, 9.395, 18.264], [3.951, 3.982, 18.264], [0.999, 6.934, 18.264], [5.92, 5.95, 18.264], [-0.969, 4.966, 18.264], [2.967, 2.998, 20.257], [0.015, 5.95, 20.257], [4.936, 4.966, 20.257], [1.983, 7.918, 20.257], [2.475, 5.458, 20.257], [-0.477, 8.41, 20.257], [4.443, 7.426, 20.257], [-2.446, 6.442, 20.257]]}, "structure_relaxed_by_DFT": {"cell_angstrom": [[3.937, 3.937, 0.0], [-7.873, 3.937, 0.0], [0.0, 0.0, 25.757]], "elements": ["Na", "Na", "Na", "Cl", "Cl", "Cl", "Na", "Na", "Na", "Cl", "Cl", "Cl", "Na", "Na", "Na", "Cl", "Cl", "Cl", "Al", "Al", "Al", "Al", "Co", "Co", "Co", "Co", "Al", "Al", "Al", "Al", "Co", "Co", "Co", "Co", "Al", "Al", "Al", "Al", "Co", "Co", "Co", "Co", "Al", "Al", "Al", "Al", "Co", "Co", "Co", "Co"], "positions_angstrom": [[-1.966, 5.905, 5.595], [-5.903, 5.905, 5.595], [-1.966, 1.969, 5.595], [-3.935, 3.937, 5.5], [-7.872, 3.937, 5.5], [0.001, 3.937, 5.5], [-3.937, 3.937, 8.342], [0.0, 0.0, 8.342], [0.0, 3.937, 8.342], [-1.968, 5.905, 8.342], [1.968, 1.968, 8.342], [-1.968, 1.968, 8.342], [-1.898, 5.832, 11.154], [-5.912, 5.902, 11.23], [-2.045, 2.042, 11.152], [-3.986, 3.982, 11.005], [-7.878, 3.94, 11.693], [0.042, 3.89, 11.008], [1.468, 4.483, 14.279], [-1.438, 7.418, 14.273], [3.453, 6.464, 14.273], [0.517, 9.37, 14.279], [3.949, 3.98, 14.219], [1.019, 6.914, 14.386], [5.921, 5.949, 14.393], [-0.988, 4.985, 14.386], [2.976, 3.004, 16.262], [0.016, 5.949, 16.291], [4.93, 4.957, 16.26], [1.985, 7.917, 16.291], [2.489, 5.445, 16.302], [-0.478, 8.411, 16.314], [4.447, 7.423, 16.314], [-2.455, 6.453, 16.303], [1.493, 4.472, 18.27], [-1.46, 7.425, 18.27], [3.461, 6.441, 18.27], [0.509, 9.393, 18.27], [3.953, 3.98, 18.27], [1.001, 6.933, 18.27], [5.921, 5.949, 18.27], [-0.968, 4.964, 18.27], [2.969, 2.996, 20.263], [0.016, 5.949, 20.263], [4.937, 4.964, 20.263], [1.985, 7.917, 20.263], [2.477, 5.457, 20.263], [-0.476, 8.409, 20.263], [4.445, 7.425, 20.263], [-2.444, 6.441, 20.263]]}, "notes_on_the_results": {"warnings": ["The ceramic's top, from which the height is taken, is at its highest Cl, and 0.54 Å above the bare face's. Of the atoms in its outer 1 Å, 1 of 3 Cl has risen by 0.54 Å, 1 of 3 Na has risen by 0.15 Å and 2 of 3 Cl have sunk by 0.15 Å. The rest have kept their heights within 0.1 Å."]}, "run_times": ["search of a film's placings with PET-MAD (50 atoms): 48 s on 16 vCPUs (AMD EPYC).", "r²SCAN+rVV10 relaxation of a slab, 5 runs (18 to 50 atoms): 15 to 118 s each on 16 vCPUs (AMD EPYC, Intel Xeon).", "r²SCAN+rVV10 levels of a slab (50 atoms): 23 s on 16 vCPUs (AMD EPYC)."]}